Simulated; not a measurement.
{"formula": "V3Cr13", "space_group": "Amm2", "property": "electric field gradients and quadrupole couplings", "method": {"name": "r²SCAN", "program": "dft", "known_error": "In our tests on 74 crystals, none a known magnet or with a U, 83 quadrupole couplings lay typically 10% from the measured ones, but small ones can be far off, and in four salts with nearly degenerate d orbitals Fe's Mössbauer splittings were mostly 1.6 to 3 times too large."}, "notes": ["The gradients are those of the magnetic state, whose order, uneven filling of the orbitals or slight distortion can give a site a gradient or an asymmetry that the structure's symmetry forbids. An NQR line leaves out the hyperfine field of that order, which would split it.", "The remaining notes are on the crystal's structure and ground state.", "r²SCAN puts the magnetic metals Cr, Fe and Co too low in energy beside many of their compounds, so one that has been made can seem unstable, most of all where that element is among its competing phases.", "r²SCAN can give a metal moments that are too large, or that the real one lacks, and can choose the wrong order."], "caution": "Some of these results are doubtful; see the notes after them.", "values": {"sites": null}, "structure": {"cell": {"a": 5.87, "b": 8.397, "c": 8.402}, "sites": [["V", "2a", 0, 0, 0], ["V", "4c", 0.2501, 0, 0.2524], ["Cr", "2a", 0, 0, 0.5038], ["Cr", "2b", 0.5, 0, 0.0009], ["Cr", "2b", 0.5, 0, 0.5042], ["Cr", "4c", 0.25, 0, 0.7524], ["Cr", "4d", 0, 0.2487, 0.7521], ["Cr", "4e", 0.5, 0.2486, 0.7524], ["Cr", "8f", 0.25, 0.2499, 0.5023]], "relaxed_in": "r²SCAN", "starting_structure": "a calculated one from the Alexandria database"}, "ground_state": {"method": "r²SCAN", "program": "dft", "energy_above_hull_meV_per_atom": 26, "magnetic_order": "ferrimagnetic"}, "notes_on_the_results": {"notes": ["The gradients are for atoms at rest. Vzz is the tensor's principal value of largest size, in 10²¹ V/m², and η its asymmetry. C_Q is the size of eQVzz/h, for ⁵¹V, which has spin 7/2 and Q = −52 mb (Stone, IAEA, INDC(NDS)-0833, 2021). A site's number counts its element's sites in the structure's order. None is given as a value, since a gradient at V didn't settle.", "The gradient at V1 didn't settle, since its Vzz of about −0.19 changes by 0.07 on a coarser mesh of k-points.", "At V2, Vzz = +0.60 at 44° to its shortest bond (to Cr) and η = 0.43, so ⁵¹V has C_Q = 0.760 MHz and its highest NQR line at 0.160 MHz. A coarser mesh of k-points changes it by 13%.", "By Löwdin's projections, V2's d orbitals hold 3.95 electrons, and dxy + dx²−y² − (dxz + dyz)/2 − dz² is +0.09, with z along the axis of Vzz. These counts move charge from anions to cations, so they compare only between sites with like neighbours, and to about 0.03 electron. A positive imbalance makes Vzz more positive, but uneven p orbitals, which aren't counted, often outweigh it.", "Vzz at other sites: Cr1 −0.06, Cr2 −1.31, Cr3 −0.13, Cr4 −0.27, Cr5 −1.18, Cr6 +0.22 (with η = 0.86, so of unsure sign), Cr7 −0.98. Vzz at Cr1, Cr3 and Cr6 is unsure, since it changes much with the k-points.", "At another element's site that isn't called unsure, a coarser mesh of k-points may change the gradient by up to a quarter, or by 0.04 × 10²¹ V/m² where it is small."]}, "run_times": {"this_property": ["r²SCAN single point with electric field gradients, 2 runs (16 atoms, spin-polarised): 2.6 min (420 k-points) and 3.8 min (896 k-points) on 16 vCPUs (Intel Xeon).", "r²SCAN single point (16 atoms, 420 k-points, spin-polarised): 79 s on 16 vCPUs (AMD EPYC).", "Together these used 2.1 vCPU-hours."]}}